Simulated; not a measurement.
{"subject": "Segregation of Zn to the coincidence interface of Ru(0001) with N-terminated TiN(111)", "series": ["Guests at the coincidence interface of Ru(0001) with N-terminated TiN(111), in which the guest changes", "Zn at the interfaces of Ru (hcp), in which the other material or the faces that meet changes"], "method": "Plane-wave PAW r²SCAN, at a cutoff of 510 eV, with no spin–orbit coupling, zero-point energy or entropy. The periodic cell has 187 sites and one guest for every 1.01 nm² of the interface, 10.8 Å from its images. Its size is fixed, and its second interface, whose atoms are held, is 12.3 Å away across the Ru. The learned potential PET-MAD proposed forms at the interface from 27 starts. r²SCAN relaxed 7 of those forms, mostly the likeliest to be lowest. The perfect crystal, in a cell of 96 sites, was searched likewise. The starts had the guest both on sites and in holes, and an atom that it replaces goes to the perfect crystal. A guest beside a vacancy wasn't tried, and a large one may lie lower there. Nor was it tried on the sites of the TiN or inside that, where it may lie lower. Relaxations ran to 0.015 eV/Å, looser than the program's default, on 4 k-points with a Gaussian smearing of 0.25 eV. Each energy is a single point on 27 k-points, at a smearing of 0.15 eV, with a search for lower electronic states, extrapolated to no smearing. In those the program solves a few k-points and interpolates to the rest, which isn't its default, and the search's trials take a coarser mesh. The other cells' meshes are about as dense. The other methods are such single points on r²SCAN's lowest structures, scaled to their own volume of Ru: PBEsol (480 eV, lengths × 0.9954) and RPBE (480 eV, lengths × 1.0116). Neighbours are an element's atoms up to 1.25 times as far as its nearest. A segregation energy is a form's energy less that of the guest's lowest form in the perfect crystal, so a negative one means that the interface binds it. Whether the guest would dissolve or precipitate isn't tested.", "known_errors": "In our tests on 6 cases at interfaces, twice the area moved the lowest segregation energy by 0.04 eV on average (8% of the mean size, and at most 0.11 eV), and the change in the work of separation by 0.07 eV on average (8% of the mean size, and at most 0.18 eV). Harder searches on other potentials found a form over 0.05 eV lower, in the bulk or at the interface, in none of 20 random cases, and on the faces in 4 of 20. None of those tests had a compound wire or SiO2. ", "lab_check": "Too few measurements could be compared to pass or fail our segregation energies at interfaces. Against the only one, a loosely measured enthalpy at Al's interface with Al₂O₃, r²SCAN bound the guest too weakly, by 57% of the measured size.", "clean_interface": {"method": "r²SCAN", "surface_cells_of_wire_and_partner": [16, 13], "angle_between_their_shortest_lattice_vectors_deg": 13.9, "wire_strain_percent": 0, "partner_principal_strains_percent": [0.3, 0.3], "wire_thickness_A": 12.3, "partner_thickness_A": 8.9, "wire_atoms_in_a_full_layer": 16, "wire_atoms_added_at_the_interface": 0, "wires_outer_layers": [{"atoms": 16, "spacing_from_the_partners_first_layer_A": 1.81}], "pairs_across_the_interface": {"Ru-N": {"shortest_A": 2.0, "within_2.6_A": {"pairs_per_nm2": 23.7, "mean_A": 2.21}}, "Ru-Ti": {"shortest_A": 2.84, "within_3.67_A": {"pairs_per_nm2": 36.5, "mean_A": 3.27}}}, "work_of_separation_J_m2": 2.63, "work_of_parting_one_layer_within_the_wire_J_m2": 5.77, "found_by": "learned potentials' searches over translations and the number of the wire's atoms, with the lowest forms relaxed in r²SCAN. The orientation and termination were chosen, and the interface was kept sharp."}, "in_the_perfect_crystal": [{"form": "in place of Ru", "r²SCAN": {"site_without_the_guest": {"neighbours": "12 Ru at a mean 2.67 Å", "Voronoi_volume_A3": 13.5}, "guest_to_neighbours_A": {"Ru": [2.66, 2.67, 2.67, 2.67, 2.67, 2.67, 2.72, 2.72, 2.72, 2.72, 2.72, 2.72]}, "guest_Voronoi_volume_A3": 13.8, "largest_move_of_the_host_A": 0.03, "guest_Bader_charge_e": 0.32}}], "at_the_interface": [{"form": "in place of Ru, 0.8 Å from the plane", "such_places_per_nm2": 2.96, "r²SCAN": {"site_without_the_guest": {"neighbours": "2 N at a mean 2.23 Å, 9 Ru at a mean 2.70 Å and 3 Ti at a mean 3.26 Å", "Voronoi_volume_A3": 12.6}, "guest_to_neighbours_A": {"N": [2.29, 2.33, 2.77], "Ru": [2.64, 2.64, 2.67, 2.69, 2.72, 2.76, 2.76, 2.77, 2.82], "Ti": [3.04, 3.39, 3.4]}, "guest_Voronoi_volume_A3": 13.0, "largest_move_of_the_host_A": 0.1}}, {"form": "in place of Ru, 0.9 Å from the plane (the tightest site)", "such_places_per_nm2": 0.99, "r²SCAN": {"site_without_the_guest": {"neighbours": "3 N at a mean 2.43 Å, 9 Ru at a mean 2.67 Å and 1 Ti at a mean 2.84 Å", "Voronoi_volume_A3": 12.4}, "guest_to_neighbours_A": {"N": [2.36, 2.37, 2.37], "Ru": [2.67, 2.68, 2.68, 2.69, 2.69, 2.69, 2.78, 2.78, 2.78], "Ti": [2.78]}, "guest_Voronoi_volume_A3": 12.6, "largest_move_of_the_host_A": 0.04, "guest_Bader_charge_e": 0.67}}, {"form": "in place of Ru, 0.9 Å from the plane", "such_places_per_nm2": 2.96, "r²SCAN": {"site_without_the_guest": {"neighbours": "1 N at a mean 2.10 Å and 9 Ru at a mean 2.66 Å", "Voronoi_volume_A3": 12.7}, "guest_to_neighbours_A": {"N": [2.06], "Ru": [2.64, 2.64, 2.65, 2.65, 2.7, 2.73, 2.75, 2.76, 2.81]}, "guest_Voronoi_volume_A3": 13.0, "largest_move_of_the_host_A": 0.11}}, {"form": "in place of Ru, 0.9 Å from the plane", "such_places_per_nm2": 2.96, "r²SCAN": {"site_without_the_guest": {"neighbours": "1 N at a mean 2.03 Å and 9 Ru at a mean 2.67 Å", "Voronoi_volume_A3": 12.9}, "guest_to_neighbours_A": {"N": [2.02], "Ru": [2.62, 2.64, 2.65, 2.68, 2.71, 2.73, 2.75, 2.81, 2.82]}, "guest_Voronoi_volume_A3": 13.2, "largest_move_of_the_host_A": 0.14, "guest_Bader_charge_e": 0.57}}, {"form": "in place of Ru, 0.9 Å from the plane", "such_places_per_nm2": 2.96, "r²SCAN": {"site_without_the_guest": {"neighbours": "2 N at a mean 2.34 Å and 9 Ru at a mean 2.66 Å", "Voronoi_volume_A3": 12.6}, "guest_to_neighbours_A": {"N": [2.09, 2.52], "Ru": [2.64, 2.65, 2.65, 2.66, 2.67, 2.71, 2.74, 2.75, 2.86]}, "guest_Voronoi_volume_A3": 12.9, "largest_move_of_the_host_A": 0.08}}, {"form": "in place of Ru, 0.9 Å from the plane", "such_places_per_nm2": 2.96, "r²SCAN": {"site_without_the_guest": {"neighbours": "1 N at a mean 2.00 Å and 9 Ru at a mean 2.66 Å", "Voronoi_volume_A3": 12.8}, "guest_to_neighbours_A": {"N": [1.97], "Ru": [2.63, 2.66, 2.67, 2.7, 2.71, 2.71, 2.73, 2.74, 2.81]}, "guest_Voronoi_volume_A3": 13.2, "largest_move_of_the_host_A": 0.08, "guest_Bader_charge_e": 0.54}}, {"form": "in place of Ru, 2.9 Å from the plane (the roomiest site)", "such_places_per_nm2": 0.99, "r²SCAN": {"site_without_the_guest": {"neighbours": "12 Ru at a mean 2.68 Å and 1 N at a mean 3.62 Å", "Voronoi_volume_A3": 13.6}, "guest_to_neighbours_A": {"Ru": [2.69, 2.69, 2.69, 2.7, 2.7, 2.7, 2.73, 2.73, 2.73, 2.74, 2.74, 2.75], "N": [3.54]}, "guest_Voronoi_volume_A3": 14.2, "largest_move_of_the_host_A": 0.15, "guest_Bader_charge_e": 0.32}}], "cohesion": {"method": "The cell is parted between its two materials by 13 Å of vacuum, with a dipole correction, and relaxed. The change in the work of separation is the guest's energy on the faces less that in its lowest form at the interface (Rice and Wang's measure), so a positive one strengthens it and a negative one embrittles it. This is ideal brittle parting, with no plasticity, and it matters only as far as the guest gathers there. r²SCAN relaxed 2 of the potential's forms on the faces. The two materials stay joined at the cell's second interface.", "lab_check": "This sort missed its lab check, of the sign of a guest's effect on adhesion. With the guest in the lowest form that counted on either face, r²SCAN (in some cases r²SCAN+rVV10) had the right sign in 12 of 13 cases where it lowers a measured adhesion, and in 6 of 11 where it raises one (3 of 11 before we found values on oxides' faces unsound, and stopped counting them). With the guest kept on the wire's face those were 9 of 13 and 9 of 11. Most of the measurements are loose, and a bare face can be far more reactive than a real one.", "with_the_guest_on_the_face_of_the_wire": {"form": "in place of Ru, 0.2 Å beyond the outermost plane of the face of Ru", "r²SCAN": {"site_without_the_guest": {"neighbours": "9 Ru at a mean 2.66 Å"}, "guest_to_neighbours_A": {"Ru": [2.75, 2.75, 2.75, 2.75, 2.75, 2.75, 2.77, 2.77, 2.78]}, "largest_move_of_the_host_A": 0.05, "guest_Bader_charge_e": 0.24, "change_in_work_function_eV": -0.05, "segregation_energy_eV": -1.22}, "change_in_work_of_separation_eV_per_guest": {"r²SCAN": -0.35, "PBEsol": -0.43, "RPBE": -0.36}, "at_this_coverage": {"r²SCAN": {"J_m2": -0.06, "percent_of_the_clean_work": -2.1}}, "agreement": "The methods agree on the sign. In r²SCAN, PBEsol and RPBE it lowers the work of separation of the interface. They span 0.08 eV, or 19% of the largest."}, "with_the_guest_on_the_face_of_the_other_material": {"form": "added, 1.1 Å beyond the outermost plane of the face of TiN", "r²SCAN": {"guest_to_neighbours_A": {"N": [1.98, 1.98, 1.98], "Ti": [2.69, 2.7, 2.7]}, "largest_move_of_the_host_A": 0.16, "guest_Bader_charge_e": 1.16, "change_in_work_function_eV": -1.36}, "change_in_work_of_separation_eV_per_guest": {"r²SCAN": -0.19, "PBEsol": -0.61, "RPBE": -0.07}, "at_this_coverage": {"r²SCAN": {"J_m2": -0.03, "percent_of_the_clean_work": -1.1}}}}, "structure": {"about": "The lowest form at the interface, relaxed in r²SCAN, in Å, from the guest outwards. The interface is normal to z.", "cell": [[10.817, 0.0, 0.0], [-5.409, 9.368, 0.0], [0.0, 0.0, 21.232]], "atoms": "Zn 0.00 0.00 0.00; N 0.00 1.63 1.61; N -0.85 -1.30 1.73; Ru -1.32 -0.78 -2.14; Ru 0.03 1.57 -2.13; Ru 1.38 -0.77 -2.16; Ru -1.33 -2.34 -0.01; Ru 2.72 -0.09 -0.07; Ru -2.75 0.09 -0.04; Ru 1.47 2.34 0.05; Ru -1.31 2.44 0.06; N 2.05 -0.57 1.78; Ru 1.41 -2.44 -0.05; Ti -1.27 0.36 2.73; Ti 1.64 1.13 2.74; Ti 0.83 -1.77 2.79; N -2.97 0.85 1.81; Ru -2.64 1.57 -2.11; Ru 0.03 -3.11 -2.09; Ru 2.72 1.56 -2.10; N 1.21 -3.47 1.73; N 0.39 -0.08 4.05; N 2.89 2.34 1.71; Ru 0.02 0.01 -4.24; Ti -2.08 -2.51 2.79; Ti -0.48 3.28 2.73; Ru -3.99 -2.27 -0.10; Ru -1.31 3.90 -2.11; Ru -4.02 -0.77 -2.15; Ru -2.67 -3.11 -2.14; Ru 1.39 3.89 -2.12; N -2.14 3.75 1.73; Ru 2.74 -3.11 -2.15; N -3.76 -2.04 1.87; Ru 4.09 -0.78 -2.16; Ru -4.05 2.38 -0.07; Ti 3.72 -1.01 2.74; Ru 4.11 -2.39 -0.10; N -1.66 -4.16 1.71; N -1.68 2.08 4.05; N -2.51 -0.80 4.09; N 0.78 4.50 1.83; Ti -4.18 -0.36 2.75; Ru -1.33 -2.34 -4.25; Ru -1.32 2.36 -4.25; Ru -2.69 0.01 -4.26; Ru 1.38 2.35 -4.26; N -0.44 -2.97 4.07; Ru 1.38 -2.35 -4.26; Ti -3.39 2.53 2.79; Ru 2.73 0.01 -4.26; N 1.23 2.79 4.06; N 4.11 -2.71 1.87; N 3.30 0.63 4.08; N 2.48 -2.26 4.09; N 4.99 0.17 1.86; Ru -2.61 -4.65 -0.08; Ru -2.62 4.67 -0.08; Ru 5.38 0.01 -0.11; Ti -0.02 -4.66 2.82; Ti 2.46 4.03 2.77; Ti -0.02 1.59 5.24; Ti -0.85 -1.31 5.28; Ti 2.86 -3.93 2.78; Ti 2.06 -0.58 5.28; Ru -5.37 1.57 -2.14; Ru -4.03 3.92 -2.11; Ti -2.93 0.88 5.28; N -5.04 3.05 1.69; Ru -4.03 2.35 -4.24; N -4.61 1.35 4.09; Ru 0.02 -4.67 -4.24; Ru -4.03 -2.32 -4.27; Ru 4.09 -2.34 -4.26; Ti 1.21 -3.46 5.28; Ti 2.92 2.31 5.28; Ru 0.01 1.57 -6.39; N -1.26 0.39 6.45; Ru -1.33 -0.77 -6.40; Ru 1.37 -0.76 -6.41; Ru 5.45 -3.12 -2.15; N 1.66 1.11 6.45; N 0.83 -1.78 6.48; Ti -3.75 -2.01 5.31; Ti -2.11 3.77 5.27; Ru -2.68 -4.67 -4.25; Ru -5.39 0.01 -4.26; Ru 2.73 -4.68 -4.24; Ti -1.66 -4.20 5.28; N 5.38 -1.53 4.13; N -3.76 4.23 4.07; Ti 0.83 4.47 5.28; Ru -2.68 1.57 -6.39; Ti -6.27 1.86 2.80; Ru 2.72 1.58 -6.39; Ru 0.02 -3.11 -6.41; Ru -5.37 4.68 -0.03; Ru -6.74 2.32 -0.04; Ti 5.77 -3.20 2.75; N -0.43 3.27 6.45; Ru 5.55 -4.67 -0.08; N -2.09 -2.50 6.49; Ti 4.14 -2.74 5.31; Ti 4.97 0.15 5.31; N 4.56 -4.42 4.10; N 3.74 -1.05 6.52; Ru -4.04 -0.77 -6.41; Ru -1.35 3.91 -6.41; Ru -2.69 -3.12 -6.42; Ru 4.08 -0.76 -6.40; Ru 1.36 3.92 -6.41; Ru 2.72 -3.11 -6.42; N -3.35 2.55 6.48; N -4.18 -0.35 6.52; Ti 0.39 -0.11 7.81; Ti -5.01 3.05 5.28; N -0.01 -4.66 6.50; N 2.49 4.00 6.48; Ru -6.72 3.90 -2.11; N 2.90 -3.94 6.49; Ti -1.66 2.09 7.81; Ti -2.51 -0.77 7.85; Ru -6.74 2.35 -4.23; Ti -0.40 -2.98 7.76; Ru 5.44 -4.67 -4.26; Ti 1.27 2.77 7.81; Ti 2.48 -2.30 7.77; Ru 0.01 0.02 -8.50; Ru -5.39 1.58 -6.42; Ru -4.04 3.91 -6.42; Ti 3.30 0.59 7.85; N -6.68 3.51 4.07; N 0.00 1.58 8.67; N -0.85 -1.31 8.74; Ru -1.35 2.35 -8.51; Ru 1.35 2.36 -8.51; Ru -2.70 0.00 -8.52; Ru 5.42 -3.11 -6.41; Ru 2.73 0.03 -8.52; Ru -1.36 -2.34 -8.54; Ru 1.36 -2.32 -8.55; N 2.03 -0.62 8.73; Ti -4.61 1.37 7.77; N -6.25 1.83 6.50; N -2.92 0.93 8.73; N 7.47 -3.69 4.10; N 5.81 -3.20 6.52; N 2.92 2.29 8.74; Ti -3.76 4.21 7.76; N 1.25 -3.48 8.88; Ti 5.41 -1.54 7.90; N -2.08 3.76 8.74; Ru 0.01 -4.66 -8.55; Ru -4.05 2.35 -8.55; Ru 4.06 -2.31 -8.55; Ru -4.06 -2.33 -8.55; N 0.89 4.44 8.73; N -3.70 -2.05 8.89; N -1.65 -4.18 8.88; Ru 2.70 -4.65 -8.54; Ru -6.75 3.92 -6.42; Ru -2.70 -4.66 -8.55; Ru -5.39 0.02 -8.55; Ti 4.62 -4.43 7.85; N 4.11 -2.77 8.89; N 4.99 0.20 8.89; N -5.01 3.03 8.88; Ru 0.00 1.58 -10.57; Ru 1.43 -0.70 -10.57; Ru -1.28 -0.81 -10.58; Ti -6.67 3.52 7.76; Ru -2.69 1.49 -10.57; Ru 0.04 -3.11 -10.60; Ru 2.71 1.68 -10.58; Ru 5.40 -4.65 -8.52; Ru -6.74 2.36 -8.54; Ru 2.67 -3.08 10.54; Ru -2.71 -3.14 10.54; Ru 1.26 3.96 -10.57; Ru -1.44 3.89 -10.58; Ru -3.99 -0.83 10.61; Ru 4.08 -0.67 10.61; Ti 7.53 -3.69 7.77; Ru -5.37 1.60 10.54; Ru -4.09 3.89 -10.60; Ru 5.31 -3.12 10.61; Ru -6.78 3.97 -10.60"}, "run_times": ["relaxations with the learned potential PET-MAD, which propose the guest's sites, 3 runs (96 to 187 atoms): 134 to 216 s each on 16 vCPUs (AMD EPYC, Intel Xeon).", "r²SCAN relaxation, 3 runs (96 to 97 atoms): 80 to 310 s each on 8 vCPUs (AMD EPYC, Intel Xeon).", "r²SCAN single point, with a search for lower electronic states, in the DFT code, 2 runs (96 atoms): 664 to 985 s each on 8 vCPUs (AMD EPYC).", "PBEsol stresses of the perfect crystal, for its lattice, in the DFT code (2 atoms): 13 s on 16 vCPUs (AMD EPYC).", "PBEsol single point, with a search for lower electronic states, in the DFT code, 2 runs (96 atoms): 401 to 578 s each on 8 vCPUs (AMD EPYC).", "RPBE stresses of the perfect crystal, for its lattice, in the DFT code (2 atoms): 13 s on 16 vCPUs (AMD EPYC).", "RPBE single point, with a search for lower electronic states, in the DFT code, 2 runs (96 atoms): 588 to 801 s each on 8 vCPUs (AMD EPYC, Intel Xeon).", "r²SCAN relaxation, 9 runs (187 atoms): 260 to 1,593 s each on 16 vCPUs (AMD EPYC, Intel Xeon).", "r²SCAN single point, with a search for lower electronic states, in the DFT code, 8 runs (187 atoms): 1,441 to 3,094 s each on 16 vCPUs (AMD EPYC, Intel Xeon).", "PBEsol single point, with a search for lower electronic states, in the DFT code, 3 runs (187 to 188 atoms): 36 to 55 s each on one H100.", "PBEsol single point, with a search for lower electronic states, in the DFT code, 2 runs (187 atoms): 38 to 45 s each on one H200.", "RPBE single point, with a search for lower electronic states, in the DFT code, 3 runs (187 to 188 atoms): 35 to 51 s each on one H100.", "RPBE single point, with a search for lower electronic states, in the DFT code, 2 runs (187 atoms): 40 s each on one H200.", "r²SCAN relaxation (187 atoms): 22 s on one H200.", "r²SCAN relaxation, 3 runs (187 to 188 atoms): 21 to 26 s each on one H100.", "r²SCAN single point, with a search for lower electronic states, in the DFT code (187 atoms): 84 s on one H200.", "r²SCAN single point, with a search for lower electronic states, in the DFT code, 2 runs (187 to 188 atoms): 82 to 84 s each on one H100."]}